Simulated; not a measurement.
{"formula": "K3Y2CrSe6", "space_group": "C2/m", "property": "magnetic ground state among collinear orders", "method": {"name": "r²SCAN+rVV10", "program": "dft", "known_error": "On insulators without a U in our tests, it told rightly whether a magnet has a net moment or is an antiferromagnet in 124 of 135, missed measured ordered moments by 0.4 μB on average, and gave an order to 9 of 22 that really have none. Its competing phases and elements may have used any of our builds. Put on one zero, their energies agreed within 0.13 meV per atom in nine of ten, but about one magnetic run in fifty ended in another state."}, "notes": ["The moments are spins alone, and a site's is that within a sphere whose radius is about 0.4 of its atom's shortest bond.", "A label such as Se1 counts that element's sites, in the structure's order.", "Without a U, the gap in r²SCAN+rVV10 of a compound with moments on an open d shell can be several times too narrow."], "caution": "Some of these results are doubtful; see the notes after them.", "structure": {"cell": {"a": 7.024, "b": 12.171, "c": 7.893, "beta": 107.38}, "sites": [["K", "2a", 0, 0, 0], ["K", "4g", 0, 0.3274, 0], ["Y", "4h", 0, 0.166, 0.5], ["Cr", "2d", 0, 0.5, 0.5], ["Se", "4i", 0.2584, 0, 0.7009], ["Se", "8j", 0.221, 0.3453, 0.699]], "relaxed_in": "r²SCAN+rVV10", "starting_structure": "a calculated one from the Alexandria database"}, "values": {"magnetic_order": "ferromagnetic", "kind_of_order_is_decided_in_this_method": false, "net_moment_μB_per_formula_unit": 3.0, "magnetisation_T": 0.11, "site_moments_μB": {"Cr": 3.02, "Se1": -0.04, "Se2": -0.03}, "list_of_orders": [{"order": "spins opposed in none of the Cr–Cr pairs at 7.03 Å and all at 7.89 Å", "energy_meV_per_magnetic_atom": 0.0}, {"order": "parallel spins", "energy_meV_per_magnetic_atom": 0}, {"order": "spins opposed in 1/3 of the Cr–Cr pairs at 7.03 Å and all at 7.89 Å", "energy_meV_per_magnetic_atom": 1.2}, {"order": "spins opposed in 2/3 of the Cr–Cr pairs at 7.03 Å and all at 7.89 Å", "energy_meV_per_magnetic_atom": 2.4}]}, "ground_state": {"method": "r²SCAN+rVV10", "program": "dft", "energy_above_hull_meV_per_atom": 43}, "notes_on_the_results": {"notes": ["By their coarse meshes of k-points, the list's energies can be several meV off.", "The magnetic order is undecided, since the lowest states are too close to rank with confidence. One of them has opposed spins and no net moment, and the values are for another.", "This is the lowest state found from seven collinear starts. The list's distances and energies, per Cr, are from rougher runs with fewer k-points, on the structure relaxed from parallel spins. With the full k-points, and relaxed only where that promised a gain, the best other state lies within 0.1 meV per Cr of it. The gap depends on the order: in r²SCAN+rVV10 and on the same k-points, another state, with opposed spins and no net moment, has a gap that is 0.07 eV wider. The list leaves out further states, from +2.6 up."]}}